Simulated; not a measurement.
{"formula": "Co3Cr(PO4)4", "space_group": "Pm", "property": "refractive index and optical absorption", "method": {"name": "r²SCAN+U by independent particles, moved to HSE06's gap, without excitons, local fields, phonons or spin–orbit coupling", "program": "dft", "known_error": "We have no test on magnets, and in our tests on 54 other crystals with direct gaps over 1.2 eV, it missed the refractive index measured below the gap by 3% on average."}, "notes": ["The onsets share the error of HSE06's gap. In our tests on 44 magnetic insulators of 3d metals, HSE06 missed the measured gap, mostly an edge of absorption, by 0.7 eV on average, and was usually too wide.", "Coordinates of k are in the reciprocal axes of the conventional cell.", "The remaining notes are on the crystal's structure and ground state.", "In our tests on oxides, the gap in r²SCAN with a U missed measured ones by 0.5 eV on average, and was about as often too wide as too narrow.", "r²SCAN+U can choose the wrong magnetic order, or give one to a crystal that really has none."], "caution": "Some of these results are doubtful; see the notes after them.", "values": {"refractive_index_at_long_wavelengths": 1.98, "electronic_permittivity": 3.91, "refractive_index_at_589_nm": 2.13, "refractive_index_at_589_nm_by_polarisation": {"along b": 1.92, "at 29° from a": 2.11, "at 30° from c": 2.32}, "birefringence_at_long_wavelengths": 0.274, "birefringence_at_589_nm": 0.402, "abbe_number": null, "onset_of_direct_absorption_at_1_per_μm_eV": 2.47, "onset_above_band_gap_eV": 0.08, "onset_of_direct_absorption_at_10_per_μm_eV": 2.76, "direct_absorption_at_589_nm_per_μm": 0, "efficiency_of_an_ideal_solar_cell_0.5_μm_thick_by_direct_absorption_percent": 12.6}, "structure": {"cell": {"a": 4.772, "b": 5.754, "c": 9.63, "beta": 91.12}, "sites": [["Co", "1a", 0, 0, 0], ["Co", "1a", 0.3963, 0, 0.4996], ["Co", "1b", 0.4963, 0.5, 0.9629], ["Cr", "1b", 0.8921, 0.5, 0.461], ["P", "1a", 0.5558, 0, 0.8234], ["P", "1a", 0.8377, 0, 0.3204], ["P", "1b", 0.0683, 0.5, 0.1411], ["P", "1b", 0.3292, 0.5, 0.6405], ["O", "1a", 0.1531, 0, 0.3491], ["O", "1a", 0.2425, 0, 0.8511], ["O", "1a", 0.5938, 0, 0.6658], ["O", "1a", 0.7885, 0, 0.1639], ["O", "1b", 0.1203, 0.5, 0.2966], ["O", "1b", 0.2815, 0.5, 0.7967], ["O", "1b", 0.6395, 0.5, 0.6147], ["O", "1b", 0.7526, 0.5, 0.1104], ["O", "2c", 0.2162, 0.2912, 0.0697], ["O", "2c", 0.1696, 0.294, 0.5674], ["O", "2c", 0.7107, 0.2086, 0.8919], ["O", "2c", 0.6906, 0.2096, 0.3918]], "relaxed_in": "r²SCAN+U (U = 2.3 eV on Co and 1 eV on Cr)", "starting_structure": "a calculated one from the Materials Project"}, "ground_state": {"method": "r²SCAN+U", "program": "dft", "energy_above_hull_meV_per_atom": 46, "magnetic_order": "ferrimagnetic", "kind_of_order_is_decided_in_this_method": false}, "notes_on_the_results": {"notes": ["Every transition is moved up by 1.43 eV, which makes the least direct gap 2.43 eV, as in HSE06. The band gap in HSE06 is 2.38 eV, and without phonons nothing is absorbed between the two.", "The transition across r²SCAN+U's least direct gap, at the zone-boundary point k = (0.5, 0, 0), is forbidden or nearly so: its Kane energy 2|p|²/m is under 0.01 eV. No transition at that point up to 3.0 eV higher has a mean Kane energy of 1 eV.", "The polarisations' onsets lie close together: their spread, from where one reaches 1 per μm to where all do, is 0.05 eV.", "Up to 9 eV, the mean ε₂, smoothed, has 5 peaks, of which the lowest in energy and the most prominent are 1.7 at 2.9 eV, 3.3 at 3.6 eV, 2.0 at 5.5 eV and 1.8 at 6.7 eV.", "The mean index rises by 0.2418 from 656 to 486 nm, for an Abbe number of 4.7, which doesn't count, since the crystal absorbs at or near those wavelengths.", "Sunlight (AM1.5G) offers 7.7 mA/cm² above the band gap of 2.38 eV, of which a film 500 nm thick on a mirror, with no reflection at its front, absorbs 6.6. With only the radiative loss of a perfect absorber with that gap, a film's efficiency would be 12.6%. That is as uncertain as the absorption near the edge.", "The shift exceeds the gap that it corrects, so the strength of the absorption near the edge is uncertain. Where that absorption is strong, the index is uncertain too, even at long wavelengths. In a magnet one shift for all transitions is crude, and those within an ion's own shell, which colour many such crystals, are missing."]}, "run_times": {"this_property": ["HSE06 single point with band energies (24 atoms, 30 k-points, bands at 8 k-points, spin-polarised): 2.4 min on 16 vCPUs (AMD EPYC).", "r²SCAN+U single point with independent-particle optics, 2 runs (24 atoms, 168 k-points, spin-polarised): 3.0 min (1 k-point for the optics, 50 empty bands) and 19 min (82 empty bands) on 16 vCPUs (AMD EPYC).", "Together these used 6.6 vCPU-hours."]}}